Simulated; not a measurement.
{"formula": "Mn2CuZn12", "space_group": "Pmmm", "property": "electric field gradients and quadrupole couplings", "method": {"name": "r²SCAN", "program": "dft", "known_error": "In our tests on 74 crystals, none a known magnet or with a U, 83 quadrupole couplings lay typically 10% from the measured ones, but small ones can be far off, and in four salts with nearly degenerate d orbitals Fe's Mössbauer splittings were mostly 1.6 to 3 times too large."}, "notes": ["The gradients are for atoms at rest. Vzz is the tensor's principal value of largest size. A coupling is the size of eQVzz/h, for the isotope's tabulated quadrupole moment Q (Stone, IAEA, INDC(NDS)-0833, 2021). A site's number counts its element's sites in the structure's order.", "The gradients are those of the magnetic state, whose order, uneven filling of the orbitals or slight distortion can give a site a gradient or an asymmetry that the structure's symmetry forbids. Where it makes a site's atoms differ, the largest is given. An NQR line leaves out the hyperfine field of that order, which would split it.", "The remaining notes are on the crystal's structure and ground state.", "r²SCAN can give a metal moments that are too large, or that the real one lacks, and can choose the wrong order."], "caution": "Some of these results are doubtful; see the notes after them.", "structure": {"cell": {"a": 2.729, "b": 4.197, "c": 19.307}, "sites": [["Mn", "2q", 0, 0, 0.251], ["Cu", "1a", 0, 0, 0], ["Zn", "2r", 0, 0.5, 0.068], ["Zn", "2r", 0, 0.5, 0.4348], ["Zn", "2s", 0.5, 0, 0.1152], ["Zn", "2s", 0.5, 0, 0.3885], ["Zn", "2t", 0.5, 0.5, 0.1885], ["Zn", "2t", 0.5, 0.5, 0.3141]], "relaxed_in": "r²SCAN", "starting_structure": "a calculated one from the Alexandria database"}, "values": {"sites": {"Mn": {"Vzz_1e21_V_per_m2": -3.83, "asymmetry": 0.42, "isotope": "55Mn", "quadrupole_coupling_size_MHz": 30.6, "highest_NQR_line_MHz": 8.88}, "Cu": {"Vzz_1e21_V_per_m2": 1.28, "asymmetry": 0.91, "Vzz_axis": "along a (towards a neighbouring Cu)", "isotope": "63Cu", "quadrupole_coupling_size_MHz": 6.82, "highest_NQR_line_MHz": 3.85}, "Zn1": {"Vzz_1e21_V_per_m2": 2.84, "asymmetry": 0.64, "isotope": "67Zn", "quadrupole_coupling_size_MHz": 8.37, "highest_NQR_line_MHz": 2.35}, "Zn2": {"Vzz_1e21_V_per_m2": null}, "Zn3": {"Vzz_1e21_V_per_m2": 2.37, "asymmetry": 0.96, "isotope": "67Zn", "quadrupole_coupling_size_MHz": 6.99, "highest_NQR_line_MHz": 1.86}, "Zn4": {"Vzz_1e21_V_per_m2": -1.82, "asymmetry": 0.34, "isotope": "67Zn", "quadrupole_coupling_size_MHz": 5.36, "highest_NQR_line_MHz": 1.57}, "Zn5": {"Vzz_1e21_V_per_m2": 4.1, "asymmetry": 0.36, "isotope": "67Zn", "quadrupole_coupling_size_MHz": 12.1, "highest_NQR_line_MHz": 3.54}, "Zn6": {"Vzz_1e21_V_per_m2": 3.72, "asymmetry": 0.55, "isotope": "67Zn", "quadrupole_coupling_size_MHz": 11.0, "highest_NQR_line_MHz": 3.13}}}, "ground_state": {"method": "r²SCAN", "program": "dft", "energy_above_hull_meV_per_atom": 80, "magnetic_order": "antiferromagnetic", "kind_of_order_is_decided_in_this_method": false}, "notes_on_the_results": {"notes": ["In 10²¹ V/m², Vzz comes out as +0.2 (asymmetry 0.77) at Zn2. That isn't given as a value, since it changes much with the k-points.", "By Löwdin's projections, Cu's d orbitals hold 9.83 electrons, and dxy + dx²−y² − (dxz + dyz)/2 − dz² is −0.03, with z along the axis of Vzz. These counts move charge from anions to cations, so they compare only between sites with like neighbours, and to about 0.03 electron. A positive imbalance makes Vzz more positive, but uneven p orbitals, which aren't counted, often outweigh it.", "At Mn, Zn1, Zn3, Zn4, Zn5 and Zn6, a coarser mesh of k-points may change the gradient by up to a quarter, or by 0.04 × 10²¹ V/m² where it is small.", "Where the asymmetry is near 1, Vzz's sign and axis say little.", "The remaining notes are on the crystal's structure and ground state.", "The magnetic order is undecided, since the lowest states are too close to rank with confidence."]}, "run_times": {"this_property": ["r²SCAN single point with electric field gradients, 2 runs (30 atoms, spin-polarised): 81 s (128 k-points) and 91 s (240 k-points) on 16 vCPUs (Intel Xeon).", "r²SCAN single point (30 atoms, 208 k-points, spin-polarised): 2.2 min on 16 vCPUs (Intel Xeon).", "Together these used 81 vCPU-minutes."]}}